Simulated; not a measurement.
{"formula": "ZrNbZn17", "space_group": "R3m", "property": "electric field gradients and quadrupole couplings", "method": {"name": "r²SCAN", "program": "dft", "known_error": "In our tests on 74 crystals, none a known magnet or with a U, 83 quadrupole couplings lay typically 10% from the measured ones, but small ones can be far off, and in four salts with nearly degenerate d orbitals Fe's Mössbauer splittings were mostly 1.6 to 3 times too large."}, "notes": ["The gradients are for atoms at rest. Vzz is the tensor's principal value of largest size. A coupling is the size of eQVzz/h, for the isotope's tabulated quadrupole moment Q (Stone, IAEA, INDC(NDS)-0833, 2021). A site's number counts its element's sites in the structure's order.", "The gradients are those of the magnetic state, whose order, uneven filling of the orbitals or slight distortion can give a site a gradient or an asymmetry that the structure's symmetry forbids. Where it makes a site's atoms differ, the largest is given. An NQR line leaves out the hyperfine field of that order, which would split it."], "caution": "Some of these results are doubtful; see the notes after them.", "structure": {"cell": {"a": 8.66, "c": 12.711}, "sites": [["Zr", "3a", 0, 0, -0.0012], ["Nb", "3a", 0, 0, 0.3336], ["Zn", "3a", 0, 0, 0.5598], ["Zn", "3a", 0, 0, 0.7618], ["Zn", "9b", 0.1655, 0.8345, 0.1469], ["Zn", "9b", 0.1714, 0.8286, 0.5003], ["Zn", "9b", 0.1785, 0.8215, 0.8462], ["Zn", "18c", 0.0297, 0.3598, 0.3312]], "relaxed_in": "r²SCAN", "starting_structure": "a calculated one from the Alexandria database"}, "values": {"sites": {"Zr": {"Vzz_1e21_V_per_m2": 2.61, "asymmetry": 0.0, "isotope": "91Zr", "quadrupole_coupling_size_MHz": 11.1, "highest_NQR_line_MHz": 3.33}, "Nb": {"Vzz_1e21_V_per_m2": 2.75, "asymmetry": 0.0, "Vzz_axis": "along c (towards a neighbouring Zn)", "isotope": "93Nb", "quadrupole_coupling_size_MHz": 21.3, "highest_NQR_line_MHz": 3.55}, "Zn1": {"Vzz_1e21_V_per_m2": -3.46, "asymmetry": 0.0, "isotope": "67Zn", "quadrupole_coupling_size_MHz": 10.2, "highest_NQR_line_MHz": 3.06}, "Zn2": {"Vzz_1e21_V_per_m2": -2.96, "asymmetry": 0.0, "isotope": "67Zn", "quadrupole_coupling_size_MHz": 8.74, "highest_NQR_line_MHz": 2.62}, "Zn3": {"Vzz_1e21_V_per_m2": 2.14, "asymmetry": 0.04, "isotope": "67Zn", "quadrupole_coupling_size_MHz": 6.31, "highest_NQR_line_MHz": 1.89}, "Zn4": {"Vzz_1e21_V_per_m2": 1.42, "asymmetry": 0.15, "isotope": "67Zn", "quadrupole_coupling_size_MHz": 4.18, "highest_NQR_line_MHz": 1.25}, "Zn5": {"Vzz_1e21_V_per_m2": 1.46, "asymmetry": 0.68, "isotope": "67Zn", "quadrupole_coupling_size_MHz": 4.31, "highest_NQR_line_MHz": 1.2}, "Zn6": {"Vzz_1e21_V_per_m2": 3.01, "asymmetry": 1.0, "isotope": "67Zn", "quadrupole_coupling_size_MHz": 8.89, "highest_NQR_line_MHz": 2.35}}}, "ground_state": {"method": "r²SCAN", "program": "dft", "energy_above_hull_meV_per_atom": 52, "magnetic_order": "antiferromagnetic", "kind_of_order_is_decided_in_this_method": false}, "notes_on_the_results": {"notes": ["At Nb, a coarser mesh of k-points changes the gradient by 11%.", "By Löwdin's projections, Nb's d orbitals hold 5.10 electrons, and dxy + dx²−y² − (dxz + dyz)/2 − dz² is +0.10, with z along the axis of Vzz. These counts move charge from anions to cations, so they compare only between sites with like neighbours, and to about 0.03 electron. A positive imbalance makes Vzz more positive, but uneven p orbitals, which aren't counted, often outweigh it.", "At Zr, Zn1, Zn2, Zn3, Zn4, Zn5 and Zn6, a coarser mesh of k-points may change the gradient by up to a quarter, or by 0.04 × 10²¹ V/m² where it is small.", "Where the asymmetry is near 1, Vzz's sign and axis say little.", "The remaining notes are on the crystal's structure and ground state.", "The magnetic order is undecided, since the lowest states are too close to rank with confidence. Only some starts reach its moments, and DFT often gives such a metal moments that the real one lacks, so this one's may not be real."]}, "run_times": {"this_property": ["r²SCAN single point with electric field gradients, 2 runs (38 atoms, spin-polarised): 2.1 min (200 k-points) and 4.1 min (100 k-points) on 16 vCPUs.", "r²SCAN single point (38 atoms, 200 k-points, spin-polarised): 5.3 min on 16 vCPUs (Intel Xeon).", "Together these used 3.1 vCPU-hours."]}}